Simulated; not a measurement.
{"formula": "Cs2AgInCl6", "space_group": "Fm-3m", "property": "relaxed structure and ground state", "method": {"name": "r²SCAN+rVV10", "program": "dft", "in_general": "The crystal is relaxed with density functional theory in a plane-wave PAW code, using r²SCAN+rVV10, with spin. That is r²SCAN, a meta-GGA functional, with the nonlocal rVV10 term for dispersion forces. DFT starts from a learned potential's guess (PET-MAD or PET-OMat) where that lies near the starting structure, and from the starting structure too where the guess goes far. A few collinear magnetic orders are tried wherever a moment survives, and the relaxation keeps the starting symmetry unless such an order lowers it. All this is at 0 K, for perfectly ordered crystals, without zero-point energy, spin–orbit coupling or a Hubbard U."}, "structure": {"cell": {"a": 10.423}, "sites": [["Cs", "8c", 0.25, 0.25, 0.25], ["Ag", "4a", 0, 0, 0], ["In", "4b", 0.5, 0.5, 0.5], ["Cl", "24e", 0.2576, 0, 0]], "relaxed_in": "r²SCAN+rVV10", "starting_structure": "a measured one from the Crystallography Open Database", "before_relaxation": {"space_group": "Fm-3m", "cell": {"a": 10.469}, "sites": [["Cs", "8c", 0.25, 0.25, 0.25], ["Ag", "4a", 0, 0, 0], ["In", "4b", 0.5, 0.5, 0.5], ["Cl", "24e", 0.2602, 0, 0]]}}, "values": {"volume_Å3_per_atom": 28.31, "density_g_per_cm3": 4.11, "formation_energy_eV_per_atom": -1.753, "cohesive_energy_eV_per_atom": 3.28, "band_gap_eV": 1.54, "least_direct_gap_eV": 1.54, "magnetic_order": "none"}, "measured": ["Measured at 213 K: a = 10.469 Å (Tran et al., Materials Horizons, 2017; COD 1546186). The relaxed volume is 1.3% smaller. In the measured cell, the relaxed fractional coordinates put every atom within 0.03 Å of its measured place."], "notes_on_the_results": {"notes": ["Relaxed Cs₂AgInCl₆: space group Fm-3m, 10 atoms in the primitive cell, 28.31 Å³ per atom, 4.11 g/cm³", "Neighbours: Cs has 12 Cl at 3.69 Å [CsCl₁₂ cuboctahedron]. Ag has 6 Cl at 2.69 Å [AgCl₆ octahedron]. In has 6 Cl at 2.53 Å [InCl₆ octahedron]. Cl has 1 In at 2.53 Å, 1 Ag at 2.69 Å (In–Cl–Ag 180°) and 4 Cs at 3.69 Å.", "Formation energy: −1.753 eV per atom, from bcc Cs (space group Im-3m), fcc Ag (space group Fm-3m), fcc In (space group Fm-3m) and Cl₂ molecules.", "Magnetism: no moments survive from a start with parallel spins.", "Band gap (r²SCAN+rVV10): 1.54 eV, direct, at Γ."]}, "run_times": {"this_calculation": ["r²SCAN+rVV10 single point, 2 runs (10 atoms): 7 s (3×3×3 k-mesh, spin-polarised) and 8 s (5×5×5 k-mesh) on 4 vCPUs (Intel Xeon).", "r²SCAN+rVV10 relaxation (10 atoms, 3×3×3 k-mesh, 5 steps): 9 s on 4 vCPUs (Intel Xeon).", "r²SCAN+rVV10 single point with band energies, 2 runs (10 atoms, 3×3×3 k-mesh): 6 s (bands at 2 k-points) and 11 s (bands at 20 k-points) on 4 vCPUs (Intel Xeon).", "Together these used 2.7 vCPU-minutes."]}}